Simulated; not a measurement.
{"formula": "Sr2BiNiO6", "space_group": "P2_1/c", "property": "Bader charges", "method": {"name": "r²SCAN+U (U = 2.4 eV on Ni), with Bader's analysis of the density", "program": "our DFT code", "known_error": "In our tests on over 100 crystals, our DFT code's and VASP's mean charges of an element differed by 0.01 e in the median, and by about 0.3 e at most, in perchlorates, where our DFT code's match a calculation with all the electrons."}, "notes": ["A Bader charge is not an oxidation state: in a salt it's usually smaller, and in an alloy it also counts how the atoms share the space.", "Our own script averages the atoms' charges, and gives any maximum of the density on a bond between two like atoms of a non-metal or metalloid to those atoms.", "Electrons between the atoms, as in an electride, count as an atom's unless the density has a maximum there.", "The values leave out spin–orbit coupling.", "The remaining notes are on the crystal's structure and ground state.", "r²SCAN+U can choose the wrong magnetic order, or give one to a crystal that really has none."], "caution": "The crystal's structure or ground state is in some doubt; see the notes after the results.", "values": {"mean_charges_e": {"Sr": 1.63, "Bi": 2.54, "Ni": 1.5, "O": -1.21}, "mean_basin_volumes_Å3": {"Sr": 15.8, "Bi": 12.2, "Ni": 7.8, "O": 13.0}}, "structure": {"cell": {"a": 5.609, "b": 5.583, "c": 9.873, "beta": 123.05}, "sites": [["Sr", "4e", 0.2645, 0.0285, 0.7538], ["Bi", "2a", 0, 0, 0], ["Ni", "2d", 0.5, 0, 0.5], ["O", "4e", 0.1843, 0.0053, 0.2464], ["O", "4e", 0.2651, 0.7047, 0.0365], ["O", "4e", 0.3323, 0.2264, 0.0347]], "relaxed_in": "r²SCAN+U (U = 2.4 eV on Ni)", "starting_structure": "a calculated one from the Alexandria database"}, "ground_state": {"method": "r²SCAN+U", "program": "our DFT code", "energy_above_hull_meV_per_atom": 57, "magnetic_order": "ferromagnetic"}, "notes_on_the_results": {"notes": ["The remaining notes are on the crystal's structure and ground state.", "The gap depends on the magnetic order: on the k-points of the final runs in r²SCAN+U, an order with opposed spins at +6.9 meV per Ni has a gap of about 0.6 eV, where the given order has none.", "The crystal comes out as a metal with its U, which suits insulators: a U favours moments, and an order of charges or orbitals that would open a gap can be missed."]}, "run_times": {"this_property": ["Our DFT code, r²SCAN+U single point with Bader charges (20 atoms, 384 k-points, spin-polarised): 2.0 min on 16 vCPUs (Intel Xeon)."]}}